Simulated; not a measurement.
{"title": "GeCl₃* → GeCl₂* + Cl*, at the two atoms of one dimer (Si–GeCl₃ and Si–Cl) on Si₀.₅Ge₀.₅(001)-2×1, strained to the lattice of Si (−2.0%)", "sort": "decomposition of an adsorbed fragment", "process": "epitaxy on Si₀.₅Ge₀.₅ from the vapour, or its doping, pretreatment or contamination", "equation": "GeCl₃* → GeCl₂* + Cl*", "surface": "Si₀.₅Ge₀.₅(001)-2×1, strained to the lattice of Si (−2.0%): rows of dimers, eight to a cell. It is clean but for the reacting site. The site is the two atoms of one dimer (Si and Si), of which the first bears GeCl₃ and the second Cl. In the equation, * marks a group on the surface.", "series": [{"series": "decomposition of an adsorbed fragment, as the reaction changes (crystal: Si₀.₅Ge₀.₅; face: (001)-2×1; cover of the other sites: none; site: the two atoms of one dimer; other atom's group: Cl; strain: that of growth on Si)", "what_changes": "the reaction", "here": "GeCl₃* → GeCl₂* + Cl*, at the two atoms of one dimer (Si–GeCl₃ and Si–Cl)"}, {"series": "decomposition of an adsorbed fragment, as the crystal changes (reaction: GeCl₃* → GeCl₂* + Cl*; face: (001)-2×1; cover of the other sites: none; other atom's group: Cl; strain: that of growth on Si; at the two atoms of one dimer (Si–GeCl₃ and Si–Cl))", "what_changes": "the crystal", "here": "Si₀.₅Ge₀.₅"}], "method": {"slab": "The slab has 7 atomic layers, and was built, before its strain, at the weighted mean of the r²SCAN+rVV10 lattice constants of Si and Ge. Its atoms are in one fixed random arrangement, apart from the site's, and other arrangements would give other values. Its lowest two layers are held, as is the underside's ending of H. The top's reconstruction and cover were chosen, and weren't tested against others. For this record DFT relaxed all but the 64 held atoms of the slab's 149 (Ge₅₆Si₅₇H₃₂Cl₄), in a periodic cell of 15.37 by 15.37 Å at 90° (2.36 nm²) that is 25 Å high.", "dft": "Plane-wave PAW DFT in our DFT code, with a cutoff of 510 eV (around which the plane waves fade out), the single k-point (0.25, 0.25), Gaussian smearing of 0.02 eV and a dipole correction. Structures were converged on r²SCAN+rVV10's own forces, to 0.03 eV/Å unless a doubt says otherwise, by our optimiser, in which a learned potential only chooses the next point. Each energy is then a single point with a search for lower electronic states, magnetic ones included. The values in HSE06-D3(BJ), rev-vdW-DF2 and RPBE are such single points on r²SCAN+rVV10's structures, and not those methods' own minima or saddles. RPBE has no dispersion term, so can put a state that dispersion binds, as it does a large adsorbed molecule, far too high. The values on a finer k-mesh are single points on the same structures. VASP 6.6.1 repeated r²SCAN+rVV10's single points, with its own PAW datasets and a cutoff of 600 eV.", "search": "Paths were searched with the potential PET-MAD (PET-MAD-S 1.6, learned from r²SCAN without spin), with D3(BJ) added. From 13 choices of reacting atoms it relaxed 97 poses with the bonds half made, tried to climb from 16 of them to saddles, and drove the bonds from 26 other starts, and found 6 paths, repeats included. The choices were of these sorts: the group's Cl moves to a surface Ge atom that is two bonds from its site, and its Ge atom bonds to a surface Si atom that is bonded to its site; the group's Cl moves to a surface Ge atom that is two bonds from its site, and its Ge atom bonds to a surface Si atom that is two bonds from its site; the group's Cl moves to a surface Ge atom that is two bonds from its site, and its Ge atom bonds to a surface Si atom that is three or more bonds from its site; the group's Cl moves to a surface Si atom that is two bonds from its site, and its Ge atom bonds to a surface Si atom that is bonded to its site; the group's Cl moves to a surface Si atom that is two bonds from its site, and its Ge atom bonds to a surface Ge atom that is two bonds from its site; the group's Cl moves to a surface Si atom that is two bonds from its site, and its Ge atom bonds to a surface Si atom that is three or more bonds from its site; the group's Cl moves to a surface Si atom that is three or more bonds from its site, and its Ge atom bonds to a surface Si atom that is bonded to its site; the group's Cl moves to a surface Si atom that is three or more bonds from its site, and its Ge atom bonds to a surface Ge atom that is two bonds from its site; and 2 more. One of the lowest paths was then tried in DFT. Each saddle has a negative curvature in DFT, and was followed down on both sides. A lower path, or another reaction altogether, may exist. For the product, DFT also began from a like step's form, with this step's elements put in and relaxed on a learned potential.", "zero_point_terms": "They are harmonic, from the vibrations of 13 atoms at and around the reacting bonds, with all the others held. Each is for r²SCAN+rVV10's own states, and needn't suit a method whose value is between others.", "warnings": "The optimiser's points go through the program's interface for dynamics, which can warn of a trajectory's energy whenever the search jumps to an unrelated structure. A real change of electronic state at a given structure shows against its single point, and is then listed as a doubt."}, "known_errors": ["This sort of step missed our check against measurements. Against a barrier that we estimated from the measured lifetime of SiH₃ on Si(001) and an assumed prefactor, with zero-point terms added and the lowest of our mechanisms, r²SCAN+rVV10 was 0.34 eV too low (36% of its size). On the same structures the error was 0.34 eV (37%) in HSE06-D3(BJ), 0.53 eV (56%) in rev-vdW-DF2, 0.40 eV (43%) in RPBE.", "In 94 random steps of this kind, a second search with two to four times the tries found a path more than 0.1 eV lower, or one with no barrier, in 6, where barriers averaged 1.0 eV. Six slower ones hadn't ended, and neither search can find a mechanism that wasn't among its routes.", "On our structures, mostly of non-metals, VASP's single points repeated 133 of r²SCAN+rVV10's barriers to 0.008 eV on average (1% of their mean size), and 159 reaction energies to 0.012 eV (1%). A finer k-mesh moved such values by under 0.01 eV on average (under 1%), and by 0.17 eV at most.", "Energies are electronic ones, extrapolated to no smearing, with no zero-point, thermal or entropy terms and no spin–orbit coupling. They hold for this slab and coverage, and the slab's size wasn't varied for this case."], "doubts": ["Some of these results are doubtful; see the notes after them."], "reacting_bonds": {"site_and_mechanism": "the group's Cl moves to a surface Si atom that is two bonds from its site, and its Ge atom bonds to a surface Ge atom that is two bonds from its site", "bonds_to_form": ["Cl149–Si15", "Ge146–Ge7"], "bonds_to_break": ["Ge146–Cl149"]}, "outcome": "One saddle was found on the path.", "values": [{"quantity": "barrier", "definition": "The energy of the saddle less that of the surface before the step.", "eV": {"r²SCAN+rVV10": 0.42, "HSE06-D3(BJ)": 0.42, "rev-vdW-DF2": 0.36, "RPBE": 0.3, "r²SCAN+rVV10 on a finer k-mesh": 0.42, "r²SCAN+rVV10 in VASP": 0.41}, "agreement": "The slab's 3 methods with dispersion span 0.06 eV, or 14% of r²SCAN+rVV10's value.", "zero_point_term_to_add_eV": {"r²SCAN+rVV10": -0.01}}, {"quantity": "reverse barrier", "definition": "The energy of the saddle less that of the path's end.", "eV": {"r²SCAN+rVV10": 0.78, "HSE06-D3(BJ)": 0.68, "rev-vdW-DF2": 0.29, "RPBE": 0.34, "r²SCAN+rVV10 on a finer k-mesh": 0.78, "r²SCAN+rVV10 in VASP": 0.79}, "agreement": "The slab's 3 methods with dispersion span 0.49 eV, or 63% of r²SCAN+rVV10's value.", "zero_point_term_to_add_eV": {"r²SCAN+rVV10": -0.03}}, {"quantity": "reaction energy", "definition": "The energy of the path's end less that of the surface before the step. It's negative where the step releases energy. The product is the minimum in which this path ends, relaxed again from a start with unpaired spins, and may not be the lowest.", "eV": {"r²SCAN+rVV10": -0.36, "HSE06-D3(BJ)": -0.26, "rev-vdW-DF2": 0.07, "RPBE": -0.04, "r²SCAN+rVV10 on a finer k-mesh": -0.36, "r²SCAN+rVV10 in VASP": -0.38}, "agreement": "The slab's 3 methods with dispersion disagree on the sign, and span 0.43 eV, or 119% of r²SCAN+rVV10's value. RPBE, without dispersion, has the same sign as r²SCAN+rVV10.", "zero_point_term_to_add_eV": {"r²SCAN+rVV10": 0.01}}, {"quantity": "reaction energy to the lowest product found", "definition": "The same equation's energy, to the lowest product found, which DFT relaxed from a form that this or a like step had reached. This case's series take this value. In it Si8 is bonded to Cl147, Ge24, Ge20 and Ge7; Si15 is bonded to Si27, Si31, Ge16 and Ge146; Ge146 is bonded to Cl148, Cl149, Si11 and Si15; Cl147 is bonded to Si8.", "eV": {"r²SCAN+rVV10": -0.75, "HSE06-D3(BJ)": -0.7, "rev-vdW-DF2": -0.59, "RPBE": -0.68, "r²SCAN+rVV10 on a finer k-mesh": -0.75, "r²SCAN+rVV10 in VASP": -0.76}, "agreement": "The slab's 3 methods with dispersion agree on the sign, and span 0.16 eV, or 21% of r²SCAN+rVV10's value. RPBE, without dispersion, has the same sign as r²SCAN+rVV10."}], "rate_constants": {"about": "log₁₀ of rates in s⁻¹ over one saddle at one site, by harmonic transition-state theory. Each takes its method's energies, and r²SCAN+rVV10's quantum vibrations of the atoms that the zero-point terms cover, with those under 50 cm⁻¹ raised to that. The spread is that of the methods with dispersion. It isn't the whole error, since tunnelling, other paths, anharmonic motion and the other atoms' entropy are left out. None is given where a barrier is too low for the theory, or from a molecule that the method binds by under 3kT. They haven't been checked against measurements, and aren't rates of growth or etching.", "tables": [{"of": "From the surface before the step over the saddle.", "rates": [{"celsius": 400, "log10_per_second": {"r²SCAN+rVV10": 10.0, "HSE06-D3(BJ)": 10.0, "rev-vdW-DF2": 10.4, "RPBE": 10.9}, "spread_in_decades": 0.4}, {"celsius": 600, "log10_per_second": {"r²SCAN+rVV10": 10.7, "HSE06-D3(BJ)": 10.7, "rev-vdW-DF2": 11.0, "RPBE": 11.4}, "spread_in_decades": 0.3}, {"celsius": 800, "log10_per_second": {"r²SCAN+rVV10": 11.2, "HSE06-D3(BJ)": 11.2, "rev-vdW-DF2": 11.4, "RPBE": 11.7}, "spread_in_decades": 0.2}, {"celsius": 1000, "log10_per_second": {"r²SCAN+rVV10": 11.5, "HSE06-D3(BJ)": 11.5, "rev-vdW-DF2": 11.7, "RPBE": 12.0}, "spread_in_decades": 0.2}]}, {"of": "Backwards from the path's end over the saddle.", "rates": [{"celsius": 400, "log10_per_second": {"r²SCAN+rVV10": 7.4, "HSE06-D3(BJ)": 8.1, "rev-vdW-DF2": 11.0, "RPBE": 10.7}, "spread_in_decades": 3.6}, {"celsius": 600, "log10_per_second": {"r²SCAN+rVV10": 8.7, "HSE06-D3(BJ)": 9.3, "rev-vdW-DF2": 11.5, "RPBE": 11.3}, "spread_in_decades": 2.8}, {"celsius": 800, "log10_per_second": {"r²SCAN+rVV10": 9.6, "HSE06-D3(BJ)": 10.0, "rev-vdW-DF2": 11.8, "RPBE": 11.6}, "spread_in_decades": 2.2}, {"celsius": 1000, "log10_per_second": {"r²SCAN+rVV10": 10.2, "HSE06-D3(BJ)": 10.5, "rev-vdW-DF2": 12.1, "RPBE": 11.9}, "spread_in_decades": 1.9}]}]}, "notes": ["HSE06-D3(BJ)'s values are less sure, since the program warned of the surface before the step, the saddle and the path's end (dispersion reference change)."], "states": {"about": "All of these are r²SCAN+rVV10's, unless a key names another method. An atom's number is its place in the cell, and a bonded neighbour is any atom within about 1.3 times the sum of the covalent radii, which at a saddle can be a mere contact. Energies count from the surface before the step, with any arriving gas far away. An imaginary wavenumber is from DFT's curvature along a direction that the optimiser's model gave, so its size is a lower limit. Bader's charges are left out where their basins were doubtful, and on a slab with covalent bonds between like atoms, where their signs can mislead. Löwdin's are on another scale, and are too positive by the electrons that their orbitals miss, as their mean shows. Atoms' moments are Hirshfeld's. A slab's gap and edges are those of the whole thin slab at its k-points, surface states and underside included, so they aren't the material's own. Those points omit Γ, so they can overstate even the slab's gap, and serve only to compare states. The dipole is the whole cell's, and is positive where its positive end is on top.", "in_order": [{"state": "the surface before the step", "is": "a minimum", "energy_eV": 0.0, "lengths_Å": {"Cl149–Si15": 2.3, "Ge146–Ge7": 5.01, "Ge146–Cl149": 2.42}, "bonded_neighbours_Å": {"Ge7": "Si8 2.43, Ge23 2.51, Ge19 2.52", "Si15": "Cl149 2.30, Si27 2.34, Si31 2.35, Ge16 2.48", "Ge146": "Cl148 2.14, Cl147 2.16, Cl149 2.42, Si11 2.42", "Cl149": "Si15 2.30, Ge146 2.42"}, "loewdin_charges_e": {"Ge7": -0.1, "Si15": 0.29, "Ge146": 0.74, "Cl149": -0.11, "mean of all atoms": 0.04}, "gap_eV": {"r²SCAN+rVV10": 0.81, "HSE06-D3(BJ)": 1.19}, "band_edges_from_the_vacuum_eV": {"r²SCAN+rVV10": {"highest_filled": -5.3, "lowest_empty": -4.5}, "HSE06-D3(BJ)": {"highest_filled": -5.46, "lowest_empty": -4.27}}, "dipole_e_Å": -0.3}, {"state": "the path's start", "is": "a minimum", "energy_eV": 0.0, "lengths_Å": {"Cl149–Si15": 2.3, "Ge146–Ge7": 5.01, "Ge146–Cl149": 2.42}}, {"state": "the saddle", "is": "a saddle", "energy_eV": 0.42, "lengths_Å": {"Cl149–Si15": 2.11, "Ge146–Ge7": 3.83, "Ge146–Cl149": 3.9}, "angles_deg": {"Ge146–Cl149–Si15": 96, "Cl149–Ge146–Ge7": 155}, "imaginary_wavenumber_per_cm": 69, "bonded_neighbours_Å": {"Ge7": "Si8 2.44, Ge23 2.49, Ge19 2.53", "Si15": "Cl149 2.11, Si27 2.35, Si31 2.36, Ge16 2.50", "Ge146": "Cl148 2.13, Cl147 2.14, Si11 2.41", "Cl149": "Si15 2.11"}, "loewdin_charges_e": {"Ge7": -0.14, "Si15": 0.37, "Ge146": 0.71, "Cl149": -0.26, "mean of all atoms": 0.04}, "gap_eV": {"r²SCAN+rVV10": 0.55, "HSE06-D3(BJ)": 0.89}, "dipole_e_Å": -0.3}, {"state": "the path's end", "is": "a minimum", "energy_eV": -0.36, "lengths_Å": {"Cl149–Si15": 2.07, "Ge146–Ge7": 2.56, "Ge146–Cl149": 5.69}, "bonded_neighbours_Å": {"Ge7": "Si8 2.43, Ge23 2.43, Ge19 2.50, Ge146 2.56", "Si15": "Cl149 2.07, Si31 2.35, Si27 2.35, Ge16 2.44", "Ge146": "Cl148 2.17, Cl147 2.19, Si11 2.49, Ge7 2.56", "Cl149": "Si15 2.07"}, "loewdin_charges_e": {"Ge7": -0.01, "Si15": 0.4, "Ge146": 0.57, "Cl149": -0.23, "mean of all atoms": 0.04}, "moments_muB": {"cell": 0.0, "Si8": 0.6, "Ge16": -0.55}, "gap_eV": {"r²SCAN+rVV10": 0.79, "HSE06-D3(BJ)": 1.16}, "dipole_e_Å": -0.65}]}, "structures": {"about": "Positions in Å of the reacting groups and the atoms that hold them, with the vacuum along +z. The slab is periodic in its plane, so two bonded atoms may be printed a cell apart. The minima and saddles are r²SCAN+rVV10's.", "the path's start": "Ge7 8.30 3.80 15.83; Si8 10.55 3.81 14.88; Si11 8.49 7.77 15.09; Si15 8.69 11.45 15.12; Ge16 11.09 11.57 15.72; Ge19 7.79 1.98 14.15; Ge23 7.78 5.64 14.21; Si27 7.87 9.65 13.86; Si31 7.81 13.36 14.07; Ge146 7.51 8.56 17.16; Cl147 5.37 8.31 17.26; Cl148 8.22 8.29 19.15; Cl149 7.56 10.98 17.07", "the saddle": "Ge7 8.31 3.93 15.76; Si8 10.58 3.83 14.88; Si11 8.54 7.73 14.99; Si15 8.59 11.52 15.30; Ge16 11.05 11.57 15.75; Ge19 7.76 2.01 14.20; Ge23 7.81 5.67 14.05; Si27 7.83 9.73 13.98; Si31 7.84 13.37 14.05; Ge146 7.61 7.41 17.19; Cl147 5.49 7.16 17.30; Cl148 8.27 7.71 19.19; Cl149 7.51 11.31 17.10", "the path's end": "Ge7 8.51 4.06 15.40; Si8 10.93 3.85 15.29; Si11 8.48 7.60 15.28; Si15 8.45 11.54 15.29; Ge16 10.89 11.56 15.30; Ge19 7.73 1.98 14.25; Ge23 7.87 5.82 13.84; Si27 7.81 9.59 14.14; Si31 7.83 13.42 14.02; Ge146 7.87 5.93 17.02; Cl147 5.70 6.02 17.23; Cl148 8.64 5.99 19.05; Cl149 7.63 11.61 17.20"}, "notes_on_the_results": {"doubts": ["A further relaxation, which began with an unpaired electron on each lone dangling bond, lowered the path's end by 0.09 eV in r²SCAN+rVV10, and the values use that form. The way to it wasn't calculated, and any other state with two such bonds may be too high by about as much.", "As relaxed, the surface differs from the surface as it was built and described: it has gained 1 Si–Cl bond.", "The program warned of the lowest product in HSE06-D3(BJ) (dispersion reference change)."]}, "run_times": ["relaxations with the learned potential PET-MAD and D3(BJ) (149 atoms): 59 s on 8 vCPUs (Intel Xeon).", "r²SCAN+rVV10 relaxation in our DFT code, with the learned potential PET-MAD choosing the steps, 14 runs (149 to 151 atoms): 62 to 636 s each on 16 vCPUs (AMD EPYC, AMD EPYC 9755, Intel Xeon).", "r²SCAN+rVV10 single point in our DFT code, with a search for lower electronic states, 15 runs (149 atoms): 211 to 707 s each on 16 vCPUs (AMD EPYC, AMD EPYC 9755, Intel Xeon).", "search for the step's paths with the learned potential PET-MAD and D3(BJ) (149 atoms): 5,540 s on 16 vCPUs (AMD EPYC).", "r²SCAN+rVV10 search for saddles and their ends in our DFT code, with the learned potential PET-MAD choosing the steps (149 atoms): 779 s on 16 vCPUs (AMD EPYC).", "rev-vdW-DF2 single point in our DFT code, with a search for lower electronic states, 2 runs (149 atoms): 168 to 252 s each on 16 vCPUs (AMD EPYC, AMD EPYC 9755).", "RPBE single point in our DFT code, with a search for lower electronic states, 2 runs (149 atoms): 196 to 216 s each on 16 vCPUs (AMD EPYC 9755, Intel Xeon).", "HSE06-D3(BJ) single point in our DFT code, with a search for lower electronic states, 2 runs (149 atoms): 29 to 30 s each on one H100.", "r²SCAN+rVV10 single point in our DFT code, with a search for lower electronic states, 2 runs (149 atoms): 329 to 714 s each on 60 vCPUs (AMD EPYC).", "rev-vdW-DF2 single points on 2 structures in our DFT code, with a search for lower electronic states (149 atoms): 383 s on 16 vCPUs (AMD EPYC).", "RPBE single points on 2 structures in our DFT code, with a search for lower electronic states (149 atoms): 257 s on 16 vCPUs (AMD EPYC).", "HSE06-D3(BJ) single points on 2 structures in our DFT code, with a search for lower electronic states (149 atoms): 61 s on one H100.", "r²SCAN+rVV10 single points on 2 structures in our DFT code, with a search for lower electronic states (149 atoms): 1,191 s on 60 vCPUs (AMD EPYC).", "r²SCAN+rVV10 force constants by finite differences in our DFT code, 3 runs (149 atoms): 1,682 to 6,667 s each on 16 vCPUs (AMD EPYC, Intel Xeon).", "search for the lowest product with the learned potential PET-MAD and D3(BJ) (149 atoms): 419 s on 16 vCPUs (Intel Xeon)."]}